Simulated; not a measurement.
{"formula": "BeIBr", "space_group": "Ima2", "property": "Bader charges", "method": {"name": "r²SCAN+rVV10, with Bader's analysis of the density", "program": "our DFT code", "known_error": "In our tests on over 100 crystals, our DFT code's and VASP's mean charges of an element differed by 0.01 e in the median, and by about 0.3 e at most, in perchlorates, where our DFT code's match a calculation with all the electrons."}, "notes": ["A Bader charge is not an oxidation state: in a salt it's usually smaller, and in an alloy it also counts how the atoms share the space.", "Our own script averages the atoms' charges, and gives any maximum of the density on a bond between two like atoms of a non-metal or metalloid to those atoms.", "The values leave out spin–orbit coupling.", "The remaining notes are on the crystal's structure and ground state.", "The gap of a halide in r²SCAN+rVV10 is typically 25 to 35% too narrow, by our tests.", "With spin–orbit coupling a gap in r²SCAN+rVV10 is usually too narrow, so it needn't be nearer the real one than the gap without."], "structure": {"cell": {"a": 5.757, "b": 5.914, "c": 10.799}, "sites": [["Be", "4a", 0, 0, 0], ["I", "4b", 0.25, 0.2379, 0.1239], ["Br", "4b", 0.25, 0.6942, 0.3896]], "relaxed_in": "r²SCAN+rVV10", "starting_structure": "a calculated one from the Open Quantum Materials Database"}, "values": {"mean_charges_e": {"Be": 1.66, "I": -0.79, "Br": -0.87}, "mean_basin_volumes_Å3": {"Be": 2.3, "I": 49.8, "Br": 39.7}}, "ground_state": {"method": "r²SCAN+rVV10", "program": "our DFT code", "energy_above_hull_meV_per_atom": 13, "magnetic_order": "none"}, "run_times": {"this_property": ["Our DFT code, r²SCAN+rVV10 single point with Bader charges (6 atoms, 240 k-points): 36 s on 4 vCPUs (Intel Xeon)."]}}